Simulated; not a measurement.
{"formula": "Ba2SrMoO6", "space_group": "Fm-3m", "property": "Bader charges", "method": {"name": "r²SCAN, with Bader's analysis of the density", "program": "our DFT code", "known_error": "In our tests on over 100 crystals, our DFT code's and VASP's mean charges of an element differed by 0.01 e in the median, and by about 0.3 e at most, in perchlorates, where our DFT code's match a calculation with all the electrons."}, "notes": ["A Bader charge is not an oxidation state: in a salt it's usually smaller, and in an alloy it also counts how the atoms share the space.", "Our own script averages the atoms' charges, and gives any maximum of the density on a bond between two like atoms of a non-metal or metalloid to those atoms.", "The remaining notes are on the crystal's structure and ground state.", "The gap in r²SCAN is typically 20 to 30% too narrow, by our tests."], "values": {"mean_charges_e": {"Ba": 1.62, "Sr": 1.57, "Mo": 2.9, "O": -1.28}, "mean_basin_volumes_Å3": {"Ba": 24.5, "Sr": 14.8, "Mo": 8.2, "O": 14.5}}, "structure": {"cell": {"a": 8.596}, "sites": [["Ba", "8c", 0.25, 0.25, 0.25], ["Sr", "4a", 0, 0, 0], ["Mo", "4b", 0.5, 0.5, 0.5], ["O", "24e", 0.277, 0, 0]], "relaxed_in": "r²SCAN", "starting_structure": "a calculated one from the Open Quantum Materials Database"}, "ground_state": {"method": "r²SCAN", "program": "our DFT code", "energy_above_hull_meV_per_atom": 24, "magnetic_order": "none"}, "notes_on_the_results": {"notes": ["The remaining notes are on the crystal's structure and ground state.", "The crystal lies 24 meV per atom above another structure of this formula, one from Alexandria in space group P2_1/c."]}, "run_times": {"this_property": ["Our DFT code, r²SCAN single point with Bader charges (10 atoms, 6×6×6 k-mesh): 9 s on 4 vCPUs (AMD EPYC)."]}}